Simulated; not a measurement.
{"formula": "VPt6Ga", "space_group": "P4/mmm", "property": "magnetocrystalline anisotropy and orbital moments", "method": {"name": "r²SCAN with spin–orbit coupling, in the projected form, by second variation, summed by tetrahedra", "program": "dft", "known_error": "On 20 ferromagnetic metals in our tests, given their measured structures and orders, it had the measured easy direction for 16 and the anisotropy constant within a factor of two for 10, but another order can reverse its sign. r²SCAN has no unique form for spins that can tilt. On 60 random magnets with small cells, in the DFT code but with smearing, older PAW data and coarser k-meshes, the spin–orbit part in its multicollinear form, which we trust less, differed from the projected form's by a median of 21%, and had the other sign for 6. In the projected form, second variation came within 10% of self-consistent runs for 56 of the 58 of those that had both."}, "notes": ["In the calculated order, spins are parallel out to 5.52 Å, and opposed in 1/3 of the V–V pairs at 7.80 Å and in half at 8.73 Å. The real crystal's pattern can be another.", "With so heavy an element, second variation can be a third off a self-consistent result.", "The anisotropy is for 0 K, and includes the dipolar energy. We haven't tested the orbital moments against measurements.", "An element's sites are numbered as they come in the structure.", "The remaining notes are on the crystal's structure and ground state.", "r²SCAN can give a metal moments that are too large, or that the real one lacks, and can choose the wrong order."], "caution": "The crystal's structure or ground state is in some doubt; see the notes after the results.", "values": {"anisotropy_constant_MJ_per_m3": 1.78, "anisotropy_energy_meV_per_magnetic_atom": 1.3, "easy_axis": "c", "direction_is_clear_of_the_k_point_error": true, "orbital_moments_μB": {"spins along c": {"V": 0.057, "Pt1": 0.052, "Pt3": 0.017}, "spins along a": {"V": 0.051, "Pt1": 0.036, "Pt3": 0.013}}}, "structure": {"cell": {"a": 3.9, "c": 7.811}, "sites": [["V", "1a", 0, 0, 0], ["Pt", "1c", 0.5, 0.5, 0], ["Pt", "1d", 0.5, 0.5, 0.5], ["Pt", "4i", 0, 0.5, 0.2453], ["Ga", "1b", 0, 0, 0.5]], "relaxed_in": "r²SCAN", "starting_structure": "a calculated one, made by putting other elements into a structure from the Materials Project or the Crystallography Open Database and relaxing it with the learned potential PET-OMat"}, "ground_state": {"method": "r²SCAN", "program": "dft", "energy_above_hull_meV_per_atom": 0, "magnetic_order": "antiferromagnetic", "kind_of_order_is_decided_in_this_method": false}, "notes_on_the_results": {"notes": ["Spin–orbit coupling is added to the collinear state by second variation. In r²SCAN the spin moments within atomic spheres are V ±1.38, Pt1 ±0.04 μB.", "The easy axis is c. Spins at right angles to it, along a, cost 1.32 meV per magnetic atom more, so K = 1.78 MJ/m³, to within about 0.08 from the k-points and how they are summed.", "In meV per magnetic atom, the energy along a less that along c is made of +1.21 from spin–orbit coupling in second variation with smearing, +0.12 from removing the smearing and −0.01 from the dipolar fields between the atoms (without a sample's shape). Half the change in each element's spin–orbit energy is V −0.09, Pt +1.39, Ga +0.00. That splits what two elements cause together equally between them, and would add up to the first part if second order were exact.", "Orbital moments are means over a site's atoms, projected on orthogonalised (Löwdin) atomic orbitals, in second variation, and positive where parallel to the atom's spin.", "The dipolar part is summed over the spin density of the run without spin–orbit coupling. It leaves out each atom's field on itself, taking an atom to be all the points that lie nearest to it.", "In its projected form, r²SCAN sees the spin density only along the direction that is being tested, so a tilt of the spins away from that direction has no exchange field.", "The finest k-mesh has 1,600 points. The directions' energies are summed on it by tetrahedra, which have no smearing but converge more slowly with the k-mesh. The density, the spin and orbital moments and the elements' shares have a Gaussian smearing of 0.1 eV. The PAW data and the cutoff, of 627 eV, are the defaults of the DFT code.", "The remaining notes are on the crystal's structure and ground state.", "The magnetic order is undecided, since the lowest states are too close to rank with confidence."]}, "run_times": {"this_property": ["r²SCAN single point (16 atoms, 200 k-points, spin-polarised): 70 s on 8 vCPUs (Intel Xeon).", "NumPy and SciPy, dipolar sum over the spin density: 15 s on 8 vCPUs (Intel Xeon).", "r²SCAN single point with force-theorem magnetic anisotropy, continued from the converged state (16 atoms, 200 k-points, 1,600-point k-mesh for the non-self-consistent bands, spin-polarised): 11 min on 8 vCPUs (Intel Xeon).", "Together these used 99 vCPU-minutes."]}}